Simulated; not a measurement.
{"formula": "Sc2HfAl6", "space_group": "P6/mmm", "property": "electric field gradients and quadrupole couplings", "method": {"name": "r²SCAN", "program": "dft", "known_error": "In our tests on 74 crystals, 83 quadrupole couplings of various elements lay typically 10% from the measured ones, and within 25% four times in five, though small ones can be far off."}, "notes": ["The gradients are for atoms at rest. Vzz is the tensor's principal value of largest size. A coupling is the size of eQVzz/h, for the isotope's tabulated quadrupole moment Q (Stone, IAEA, INDC(NDS)-0833, 2021).", "Spin–orbit coupling is left out, which can move the gradients at and beside Hf. In our tests it moved some heavy elements' by next to nothing, and Bi's in Bi₂Se₃ by over half."], "caution": "Some of these results are doubtful; see the notes after them.", "structure": {"cell": {"a": 7.687, "c": 3.146}, "sites": [["Sc", "2c", "1/3", "2/3", 0], ["Hf", "1a", 0, 0, 0], ["Al", "6k", 0.3329, 0, 0.5]], "relaxed_in": "r²SCAN", "starting_structure": "a calculated one from the Alexandria database"}, "values": {"sites": {"Sc": {"Vzz_1e21_V_per_m2": -3.39, "asymmetry": 0.0, "isotope": "45Sc", "quadrupole_coupling_size_MHz": 18.1, "highest_NQR_line_MHz": 3.87}, "Hf": {"Vzz_1e21_V_per_m2": -23.0, "asymmetry": 0.0, "isotope": "177Hf", "quadrupole_coupling_size_MHz": 1870, "highest_NQR_line_MHz": 401}, "Al": {"Vzz_1e21_V_per_m2": 1.79, "asymmetry": 0.11, "Vzz_axis": "along c", "isotope": "27Al", "quadrupole_coupling_size_MHz": 6.35, "highest_NQR_line_MHz": 1.9}}}, "ground_state": {"method": "r²SCAN", "program": "dft", "energy_above_hull_meV_per_atom": 53, "magnetic_order": "none"}, "notes_on_the_results": {"notes": ["By Löwdin's projections, Al's p orbital along the axis of Vzz holds 0.76 electrons, and the two across it 0.81 each on average. These counts move charge from anions to cations, so they compare only between sites with like neighbours, and to about 0.03 electron. In our tests an imbalance of under 0.2 electron followed the gradient poorly.", "At Sc and Hf, a coarser mesh of k-points may change the gradient by up to a quarter, or by 0.04 × 10²¹ V/m² where it is small."]}, "run_times": {"this_property": ["r²SCAN single point with electric field gradients (9 atoms, 3,146 k-points): 9 s on 16 vCPUs (AMD EPYC).", "r²SCAN single point with electric field gradients (9 atoms, 1,620 k-points): 18 s on 4 vCPUs (AMD EPYC).", "r²SCAN single point (9 atoms, 784 k-points): 13 s on 4 vCPUs (AMD EPYC).", "Together these used 4.5 vCPU-minutes."]}}